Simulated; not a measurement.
{"formula": "BaMnO3", "space_group": "R-3m", "property": "thermal expansion", "method": {"name": "the quasi-harmonic approximation to first order (Grüneisen's relation), by finite displacements in r²SCAN+U", "program": "The DFT code for the forces and stresses, with our own scripts for the phonons and their sums", "known_error": "In our test of r²SCAN on 31 insulators without moments, mostly simple and all bonded in three dimensions, the mean coefficient near 300 K was typically 9% from the measured one, and nine in ten were within 20%, while the seven whose axes were compared, all uniaxial, were typically 1 × 10⁻⁶/K off along an axis and 4 at worst, which a crystal that expands more may exceed."}, "notes": ["The phonons are frozen waves at 2 special wavevectors, in supercells of up to 60 atoms, with the crystal pulled and pushed by up to 0.8%.", "The modes and the stiffness are kept as at 0 K, so above 300 K a real crystal's coefficient usually rises further than these do.", "The full quasi-harmonic approximation, which lets the crystal soften as it swells, tends to overshoot in insulators. Here the full approximation takes each frequency as a straight line in the strain. In our test on seven cubic crystals, a fifth to a third of its rise over the first-order value came from that simplification.", "The listed modes are at the volume of 0 K, and their Grüneisen parameters are for pressure from all sides. A single mode's is less sure than a group's, above all at a low frequency.", "Left out are defects, melting and other changes of phase, and any anharmonicity beyond the modes' shift with strain.", "The spins are held in their order of 0 K at every temperature, so the change of volume as that order is lost, as in Invar, is left out too, as is their heat capacity.", "Heat's excitation of an ion's low-lying d or f levels isn't calculated, so where such levels are unequally filled the axes can be far off.", "A mean coefficient is over the directions, and at one temperature unless a range is named. The bulk moduli are Reuss's bound. Those at 0 and 300 K are the static lattice's at those temperatures' volumes, so they have only the softening that comes from swelling. The modes are grouped by frequency, and their Grüneisen parameters are weighted by heat capacity. Those, the thermal pressures and any compliances are at the volume of 0 K with zero-point motion, and the mean coefficient is the thermal pressure over three times the modulus there.", "Wavevectors q are in the reciprocal axes of the conventional cell.", "The remaining notes are on the crystal's structure and ground state.", "In our tests on oxides, the gap in r²SCAN with a U missed measured ones by 0.5 eV on average, and was about as often too wide as too narrow.", "r²SCAN+U can choose the wrong magnetic order, or give one to a crystal that really has none."], "structure": {"cell": {"a": 5.673, "c": 20.963}, "sites": [["Ba", "3a", 0, 0, 0], ["Ba", "6c", 0, 0, 0.2193], ["Mn", "3b", 0, 0, 0.5], ["Mn", "6c", 0, 0, 0.3813], ["O", "9e", 0.5, 0, 0], ["O", "18h", 0.1469, 0.8531, 0.5585]], "relaxed_in": "r²SCAN+U (U = 1.7 eV on Mn)", "starting_structure": "a calculated one from the Materials Project"}, "values": {"mean_linear_expansion_at_300_K_1e-6_per_K": 11.0, "expansion_by_axis_at_300_K_1e-6_per_K": {"a": 12.1, "b": 12.1, "c": 8.7}, "thermal_pressure_by_axis_at_300_K_MPa_per_K": {"a": 3.9, "b": 3.9, "c": 3.5}, "compliances_at_0_K_per_TPa": {"S11 + S12": 3.74, "S13": -0.66, "S33": 3.98}, "mean_linear_expansion_by_temperature_1e-6_per_K": {"100 K": 6.0, "200 K": 9.4, "300 K": 11.0, "400 K": 11.8, "500 K": 12.2, "700 K": 12.6, "1000 K": 12.8, "1300 K": 12.9}, "mean_linear_expansion_from_300_to_1000_K_1e-6_per_K": 12.3, "fully_quasi_harmonic_expansion_at_300_K_1e-6_per_K": 11.7, "mean_gruneisen_parameter_at_300_K": 1.5, "mean_frequency_by_third_of_the_modes_cm-1": {"lowest": 126, "middle": 335, "highest": 543}, "gruneisen_parameter_by_third_of_the_modes": {"lowest": 2.2, "middle": 1.1, "highest": 1.0}, "part_of_mean_expansion_by_third_of_the_modes_1e-6_per_K": {"lowest": 6.5, "middle": 2.7, "highest": 1.8}, "thermal_pressure_at_300_K_MPa_per_K": 3.7, "zero_point_swelling_percent_of_volume": 0.75, "volume_at_300_K_Å3_per_atom": 13.16, "density_at_300_K_g_per_cm3": 6.06, "static_bulk_modulus_GPa": 117, "bulk_modulus_at_0_K_GPa": 113, "bulk_modulus_at_300_K_GPa": 110, "heat_capacity_at_constant_pressure_at_300_K_J_per_K_mol_atoms": 19.9, "specific_heat_at_300_K_J_per_g_K": 0.414, "calculated_wavevectors": [{"at": "q = (0, 0, 3/4)", "percent_of_zone": 25.0, "modes_as_cm-1_and_gruneisen_parameter": [[30, 2.7], [30, 2.7], [64, 2.3], [88, 1.8], [88, 1.8], [91, 2.4], [96, 2.0], [118, 2.0], [118, 2.0], [147, 1.5], [148, 2.6], [148, 2.6], [167, 2.0], [167, 2.0], [172, 2.53], [240, 1.29], [240, 1.29], [243, 1.79], [287, 1.24], [287, 1.24], [289, 1.5], [300, 0.82], [334, 1.05], [334, 1.05], [384, 0.62], [398, 0.97], [398, 0.97], [422, 0.86], [422, 0.86], [434, 0.69], [434, 0.69], [436, 0.77], [436, 0.77], [436, 0.36], [504, 2.41], [504, 2.41], [545, 0.77], [545, 0.77], [573, 0.65], [573, 0.65], [583, 0.76], [598, 0.67], [651, 0.6], [666, 0.64], [716, 1.64]]}, {"at": "q = (0, 1/2, 1/4)", "percent_of_zone": 75.0, "modes_as_cm-1_and_gruneisen_parameter": [[70, 3.4], [79, 2.6], [85, 2.2], [91, 2.1], [96, 1.9], [104, 2.1], [106, 2.4], [115, 2.2], [134, 2.0], [141, 1.5], [157, 2.1], [172, 1.86], [178, 1.8], [216, 2.18], [220, 1.78], [239, 1.55], [252, 1.02], [260, 1.3], [271, 0.54], [278, 1.54], [301, 0.79], [317, 1.29], [327, 1.25], [354, 0.82], [366, 0.98], [383, 1.38], [398, 1.0], [424, 0.85], [428, 0.66], [430, 0.64], [434, 0.77], [435, 0.89], [440, 0.96], [458, 0.67], [470, 0.77], [504, 2.41], [520, 1.01], [543, 0.78], [571, 0.71], [573, 0.64], [601, 0.68], [609, 1.1], [633, 0.75], [654, 1.24], [684, 1.33]]}]}, "measured": ["Measured on BaMnO3 (β, hexagonal, P63/mmc): density 6.07 g/cm³ (pycnometry).", "Measured on BaMnO3 (β, hexagonal, P63/mmc): density 6.11 g/cm³ (X-ray density).", "Measured: volume 12.93 Å³/atom (diffraction)."], "ground_state": {"method": "r²SCAN+U", "program": "dft", "energy_above_hull_meV_per_atom": 0, "magnetic_order": "antiferromagnetic"}, "notes_on_the_results": {"notes": ["As a check, a set that samples the zone more coarsely (one special wavevector, in a supercell of 60 atoms) gives a mean coefficient of 10.9 × 10⁻⁶/K and a mean Grüneisen parameter of 1.49, both at 300 K. Along an axis the two sets' coefficients differ by up to 0.3 × 10⁻⁶/K. Both sets were chosen by the learned potential PET-OMat, which gives 14.6 × 10⁻⁶/K for the mean coefficient at 300 K, on a structure that the potential relaxed and DFT didn't.", "In the coarser set of wavevectors, the Grüneisen parameters of the groups of modes differ by up to 0.02, and their mean frequencies by up to 5%.", "No mode at these wavevectors has a negative Grüneisen parameter.", "In DFT the crystal has no imaginary mode at the wavevectors that were calculated for these numbers, near the volume that zero-point motion gives it. It is stable throughout the zone in the learned potential PET-OMat, on a structure that the potential relaxed and DFT didn't.", "A separate calculation of its harmonic spectrum, by frozen waves, found no imaginary mode at its own wavevectors."]}, "run_times": {"this_property": ["The learned potential PET-OMat, relaxation, and quasi-harmonic phonons in supercells (15-atom unit cell): 2.2 min on 4 vCPUs (AMD EPYC).", "r²SCAN+U single point (30 atoms, 100 k-points, spin-polarised): 14 s on 16 vCPUs (AMD EPYC).", "r²SCAN+U single point, 157 runs (spin-polarised): from 6 s (30 atoms, 100 k-points) to 4.8 min (60 atoms, 36 k-points) on 16 vCPUs, summing to 3.1 h.", "Together these used 50 vCPU-hours."]}}